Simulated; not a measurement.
{"material": "amorphous Ga₀.₈Ho₀.₂O₁.₅ on GaN", "family": "amorphous insulators on GaN and silicon carbide", "design": {"channel": "GaN", "host": "Ga", "guest": "Ho", "share": 0.2, "nitrogen": 0}, "what": "one periodic stack of amorphous Ga₀.₈Ho₀.₂O₁.₅ and GaN(0001), with two interfaces", "formula": "Ga160Ho10H18N120O84", "method": "Quenched from the melt with the learned potential PET-MAD, and partly relaxed in r²SCAN (our DFT code) with the channel's inner planes held. The barriers use this stack's line-up, HSE06 edges for the channel, and dielectric-dependent PBE0 edges for the vibrating glass. The channel is two mirrored halves, whose backs are capped with hydrogen and face each other across a gap.", "check_against_measurements": {"summary": "Barriers for holes were compared with 18 photoemission values from three groups, mostly of simple oxides on GaN. A change of insulator within one group's values was 0.63 eV off, against 1.03 eV for predicting no change, but among the metal oxides alone it was hardly better than predicting no change. Barriers for electrons failed the same check (1.6 eV off, no better than no change), and oxynitrides, the interface's own dipole and the other properties are unchecked.", "properties": {"barrier for holes": {"bar": "missed, with an error in a change of 0.63 eV, where 0.5 was allowed and predicting no change gives 1.03", "least_change_taken_as_resolved": "0.65 eV"}}, "failed": {"barrier for electrons": "an error in a change of 1.63 eV, against a bar of 0.50 and 1.60 for predicting no change"}}, "known_limit": "Against 12 measured cases on GaN and SiC, ten of this method's conduction edges were within about 0.8 eV, as often high as low. MgO's was about 3 eV too low, and that of an oxide of Al and Ti 1.5 eV too high. So a change in the barrier for electrons between insulators was no better than predicting none. Where our DFT code holds a lanthanide's 4f shell in the core, it uses pslibrary's PAW files with an added f projector. That projector was set by agreement with VASP, so a repeat in VASP isn't wholly independent.", "caveats": ["The learned potential treated Ho as Y. DFT has Ho with its 4f shell in the core, so the edges leave out any 4f levels.", "By our own rule, a cell is partly crystallised if its cations' strongest Bragg peak is over half a perfect crystal's. Glassy ones have 0.15 to 0.4 of it, and some lie between.", "The hybrid's gaps of these glasses can miss those of real films by about 2 eV either way. Silica's is 9.9 eV against a measured 8.9 (Afanas'ev and Stesmans, 2000), and MgO's barriers on GaN are 2.3 eV for holes and 0.1 for electrons, against a measured 1.2 and 2.8 (Supardan and colleagues, 2019)."], "against_photoemission": "This very pair wasn't compared. In the check's Ga₂O₃ on GaN, the insulator's conduction edge over the channel's valence edge is 0.38 eV below one group's measured value, and the barrier for holes is within 0.1 eV of one group's measured value. This design may miss by another amount.", "quench_ps": 14.1, "partly_crystallised": false, "strongest_bragg_peak_of_the_cations": 0.22, "barriers_ev": {"electrons": 0.861, "holes": 1.059}, "r2scan_gap_at_one_k_point_ev": 2.164, "largest_force_left_ev_angstrom": 0.171, "structure_from_learned_potential": {"lattice_angstrom": [[9.567, 5.524, 0.0], [-9.567, 5.524, 0.0], [0.0, 0.0, 47.133]], "sites_fractional": [["Ga", 0.0034, 0.4999, 0.5961], ["Ga", 0.1743, 0.8325, 0.5959], ["Ga", 0.0046, 0.0006, 0.5942], ["Ga", 0.1713, 0.3307, 0.5962], ["Ga", 0.3393, 0.6668, 0.5969], ["Ga", 0.3331, 0.1657, 0.5937], ["Ga", 0.5026, 0.5, 0.5969], ["Ga", 0.672, 0.8345, 0.5923], ["Ga", 0.5011, 0.9996, 0.5923], ["Ga", 0.6701, 0.3333, 0.5939], ["Ga", 0.8356, 0.6661, 0.5973], ["Ga", 0.8371, 0.1668, 0.5918], ["N", 0.172, 0.6642, 0.5824], ["N", 0.3333, 0.9995, 0.5802], ["N", 0.1681, 0.1652, 0.5806], ["N", 0.3373, 0.501, 0.5827], ["N", 0.5023, 0.8319, 0.5812], ["N", 0.5027, 0.3344, 0.582], ["N", 0.67, 0.665, 0.5819], ["N", 0.8389, 0.0004, 0.5802], ["N", 0.6692, 0.1667, 0.5802], ["N", 0.836, 0.5014, 0.582], ["N", 0.0037, 0.8313, 0.5832], ["N", 0.0065, 0.3347, 0.5816], ["Ga", 0.1676, 0.6661, 0.5408], ["Ga", 0.3323, 0.9996, 0.5396], ["Ga", 0.1667, 0.1668, 0.5398], ["Ga", 0.334, 0.5004, 0.541], ["Ga", 0.4994, 0.8323, 0.5398], ["Ga", 0.5003, 0.3339, 0.5404], ["Ga", 0.6672, 0.6653, 0.5405], ["Ga", 0.8344, 0.0001, 0.5392], ["Ga", 0.6668, 0.1669, 0.5393], ["Ga", 0.8342, 0.5008, 0.5405], ["Ga", 0.0004, 0.8325, 0.5409], ["Ga", 0.0021, 0.3347, 0.5403], ["N", 0.0, 0.5, 0.5266], ["N", 0.1667, 0.8333, 0.5266], ["N", 0.0, 0.0, 0.5266], ["N", 0.1667, 0.3333, 0.5266], ["N", 0.3333, 0.6667, 0.5266], ["N", 0.3333, 0.1667, 0.5266], ["N", 0.5, 0.5, 0.5266], ["N", 0.6667, 0.8333, 0.5266], ["N", 0.5, 0.0, 0.5266], ["N", 0.6667, 0.3333, 0.5266], ["N", 0.8333, 0.6667, 0.5266], ["N", 0.8333, 0.1667, 0.5266], ["Ga", 0.0, 0.5, 0.4851], ["Ga", 0.1667, 0.8333, 0.4851], ["Ga", 0.0, 0.0, 0.4851], ["Ga", 0.1667, 0.3333, 0.4851], ["Ga", 0.3333, 0.6667, 0.4851], ["Ga", 0.3333, 0.1667, 0.4851], ["Ga", 0.5, 0.5, 0.4851], ["Ga", 0.6667, 0.8333, 0.4851], ["Ga", 0.5, 0.0, 0.4851], ["Ga", 0.6667, 0.3333, 0.4851], ["Ga", 0.8333, 0.6667, 0.4851], ["Ga", 0.8333, 0.1667, 0.4851], ["N", 0.1667, 0.6667, 0.4715], ["N", 0.3333, 1.0, 0.4715], ["N", 0.1667, 0.1667, 0.4715], ["N", 0.3333, 0.5, 0.4715], ["N", 0.5, 0.8333, 0.4715], ["N", 0.5, 0.3333, 0.4715], ["N", 0.6667, 0.6667, 0.4715], ["N", 0.8333, 1.0, 0.4715], ["N", 0.6667, 0.1667, 0.4715], ["N", 0.8333, 0.5, 0.4715], ["N", 0.0, 0.8333, 0.4715], ["N", 1.0, 0.3333, 0.4715], ["Ga", 0.1667, 0.6667, 0.43], ["Ga", 0.3333, 1.0, 0.43], ["Ga", 0.1667, 0.1667, 0.43], ["Ga", 0.3333, 0.5, 0.43], ["Ga", 0.5, 0.8333, 0.43], ["Ga", 0.5, 0.3333, 0.43], ["Ga", 0.6667, 0.6667, 0.43], ["Ga", 0.8333, 1.0, 0.43], ["Ga", 0.6667, 0.1667, 0.43], ["Ga", 0.8333, 0.5, 0.43], ["Ga", 0.0, 0.8333, 0.43], ["Ga", 1.0, 0.3333, 0.43], ["N", 0.0, 0.5, 0.4164], ["N", 0.1667, 0.8333, 0.4164], ["N", 0.0, 0.0, 0.4164], ["N", 0.1667, 0.3333, 0.4164], ["N", 0.3333, 0.6667, 0.4164], ["N", 0.3333, 0.1667, 0.4164], ["N", 0.5, 0.5, 0.4164], ["N", 0.6667, 0.8333, 0.4164], ["N", 0.5, 0.0, 0.4164], ["N", 0.6667, 0.3333, 0.4164], ["N", 0.8333, 0.6667, 0.4164], ["N", 0.8333, 0.1667, 0.4164], ["Ga", 0.0, 0.5, 0.3749], ["Ga", 0.1667, 0.8333, 0.3749], ["Ga", 0.0, 0.0, 0.3749], ["Ga", 0.1667, 0.3333, 0.3749], ["Ga", 0.3333, 0.6667, 0.3749], ["Ga", 0.3333, 0.1667, 0.3749], ["Ga", 0.5, 0.5, 0.3749], ["Ga", 0.6667, 0.8333, 0.3749], ["Ga", 0.5, 0.0, 0.3749], ["Ga", 0.6667, 0.3333, 0.3749], ["Ga", 0.8333, 0.6667, 0.3749], ["Ga", 0.8333, 0.1667, 0.3749], ["N", 0.1667, 0.6667, 0.3613], ["N", 0.3333, 1.0, 0.3613], ["N", 0.1667, 0.1667, 0.3613], ["N", 0.3333, 0.5, 0.3613], ["N", 0.5, 0.8333, 0.3613], ["N", 0.5, 0.3333, 0.3613], ["N", 0.6667, 0.6667, 0.3613], ["N", 0.8333, 1.0, 0.3613], ["N", 0.6667, 0.1667, 0.3613], ["N", 0.8333, 0.5, 0.3613], ["N", 0.0, 0.8333, 0.3613], ["N", 1.0, 0.3333, 0.3613], ["H", 0.3333, 1.0, 0.3397], ["H", 0.1667, 0.1667, 0.3397], ["H", 0.3333, 0.5, 0.3397], ["H", 0.5, 0.8333, 0.3397], ["H", 0.6667, 0.6667, 0.3397], ["H", 0.6667, 0.1667, 0.3397], ["H", 0.8333, 0.5, 0.3397], ["H", 0.0, 0.8333, 0.3397], ["H", 1.0, 0.3333, 0.3397], ["Ga", 0.9917, 0.4921, 0.9999], ["Ga", 0.1621, 0.8281, 0.0015], ["Ga", 0.9966, 0.9938, 0.002], ["Ga", 0.159, 0.324, 0.9968], ["Ga", 0.3265, 0.6618, 0.002], ["Ga", 0.3318, 0.1653, 0.9991], ["Ga", 0.494, 0.4961, 0.9992], ["Ga", 0.6584, 0.8234, 0.0007], ["Ga", 0.496, 0.9942, 0.0022], ["Ga", 0.6642, 0.3306, 0.0017], ["Ga", 0.8272, 0.6593, 1.0], ["Ga", 0.8262, 0.1583, 0.9992], ["N", 0.1591, 0.6597, 0.0142], ["N", 0.3292, 0.9972, 0.0134], ["N", 0.1647, 0.1632, 0.0131], ["N", 0.3232, 0.4914, 0.013], ["N", 0.4942, 0.8275, 0.0148], ["N", 0.4967, 0.3319, 0.0137], ["N", 0.6606, 0.6601, 0.0138], ["N", 0.8266, 0.9927, 0.0132], ["N", 0.6645, 0.1618, 0.0144], ["N", 0.8301, 0.4956, 0.0144], ["N", 0.9957, 0.8278, 0.0145], ["N", 0.9941, 0.3248, 0.0122], ["Ga", 0.1655, 0.6656, 0.0554], ["Ga", 0.3327, 0.0003, 0.0551], ["Ga", 0.1673, 0.1672, 0.0547], ["Ga", 0.3317, 0.498, 0.0546], ["Ga", 0.4996, 0.8327, 0.0558], ["Ga", 0.4995, 0.3335, 0.0549], ["Ga", 0.6659, 0.6655, 0.055], ["Ga", 0.8322, 0.9993, 0.055], ["Ga", 0.6673, 0.1664, 0.0554], ["Ga", 0.8334, 0.4999, 0.0554], ["Ga", 0.9993, 0.8324, 0.0555], ["Ga", 0.9999, 0.3321, 0.0543], ["N", 0.0, 0.5, 0.0687], ["N", 0.1667, 0.8333, 0.0687], ["N", 0.0, 0.0, 0.0687], ["N", 0.1667, 0.3333, 0.0687], ["N", 0.3333, 0.6667, 0.0687], ["N", 0.3333, 0.1667, 0.0687], ["N", 0.5, 0.5, 0.0687], ["N", 0.6667, 0.8333, 0.0687], ["N", 0.5, 0.0, 0.0687], ["N", 0.6667, 0.3333, 0.0687], ["N", 0.8333, 0.6667, 0.0687], ["N", 0.8333, 0.1667, 0.0687], ["Ga", 0.0, 0.5, 0.1102], ["Ga", 0.1667, 0.8333, 0.1102], ["Ga", 0.0, 0.0, 0.1102], ["Ga", 0.1667, 0.3333, 0.1102], ["Ga", 0.3333, 0.6667, 0.1102], ["Ga", 0.3333, 0.1667, 0.1102], ["Ga", 0.5, 0.5, 0.1102], ["Ga", 0.6667, 0.8333, 0.1102], ["Ga", 0.5, 0.0, 0.1102], ["Ga", 0.6667, 0.3333, 0.1102], ["Ga", 0.8333, 0.6667, 0.1102], ["Ga", 0.8333, 0.1667, 0.1102], ["N", 0.1667, 0.6667, 0.1238], ["N", 0.3333, 1.0, 0.1238], ["N", 0.1667, 0.1667, 0.1238], ["N", 0.3333, 0.5, 0.1238], ["N", 0.5, 0.8333, 0.1238], ["N", 0.5, 0.3333, 0.1238], ["N", 0.6667, 0.6667, 0.1238], ["N", 0.8333, 1.0, 0.1238], ["N", 0.6667, 0.1667, 0.1238], ["N", 0.8333, 0.5, 0.1238], ["N", 0.0, 0.8333, 0.1238], ["N", 1.0, 0.3333, 0.1238], ["Ga", 0.1667, 0.6667, 0.1653], ["Ga", 0.3333, 1.0, 0.1653], ["Ga", 0.1667, 0.1667, 0.1653], ["Ga", 0.3333, 0.5, 0.1653], ["Ga", 0.5, 0.8333, 0.1653], ["Ga", 0.5, 0.3333, 0.1653], ["Ga", 0.6667, 0.6667, 0.1653], ["Ga", 0.8333, 1.0, 0.1653], ["Ga", 0.6667, 0.1667, 0.1653], ["Ga", 0.8333, 0.5, 0.1653], ["Ga", 0.0, 0.8333, 0.1653], ["Ga", 1.0, 0.3333, 0.1653], ["N", 0.0, 0.5, 0.1789], ["N", 0.1667, 0.8333, 0.1789], ["N", 0.0, 0.0, 0.1789], ["N", 0.1667, 0.3333, 0.1789], ["N", 0.3333, 0.6667, 0.1789], ["N", 0.3333, 0.1667, 0.1789], ["N", 0.5, 0.5, 0.1789], ["N", 0.6667, 0.8333, 0.1789], ["N", 0.5, 0.0, 0.1789], ["N", 0.6667, 0.3333, 0.1789], ["N", 0.8333, 0.6667, 0.1789], ["N", 0.8333, 0.1667, 0.1789], ["Ga", 0.0, 0.5, 0.2204], ["Ga", 0.1667, 0.8333, 0.2204], ["Ga", 0.0, 0.0, 0.2204], ["Ga", 0.1667, 0.3333, 0.2204], ["Ga", 0.3333, 0.6667, 0.2204], ["Ga", 0.3333, 0.1667, 0.2204], ["Ga", 0.5, 0.5, 0.2204], ["Ga", 0.6667, 0.8333, 0.2204], ["Ga", 0.5, 0.0, 0.2204], ["Ga", 0.6667, 0.3333, 0.2204], ["Ga", 0.8333, 0.6667, 0.2204], ["Ga", 0.8333, 0.1667, 0.2204], ["N", 0.1667, 0.6667, 0.234], ["N", 0.3333, 1.0, 0.234], ["N", 0.1667, 0.1667, 0.234], ["N", 0.3333, 0.5, 0.234], ["N", 0.5, 0.8333, 0.234], ["N", 0.5, 0.3333, 0.234], ["N", 0.6667, 0.6667, 0.234], ["N", 0.8333, 1.0, 0.234], ["N", 0.6667, 0.1667, 0.234], ["N", 0.8333, 0.5, 0.234], ["N", 0.0, 0.8333, 0.234], ["N", 1.0, 0.3333, 0.234], ["H", 0.3333, 1.0, 0.2556], ["H", 0.1667, 0.1667, 0.2556], ["H", 0.3333, 0.5, 0.2556], ["H", 0.5, 0.8333, 0.2556], ["H", 0.6667, 0.6667, 0.2556], ["H", 0.6667, 0.1667, 0.2556], ["H", 0.8333, 0.5, 0.2556], ["H", 0.0, 0.8333, 0.2556], ["H", 1.0, 0.3333, 0.2556], ["O", 0.395, 0.8441, 0.7378], ["O", 0.1377, 0.2828, 0.9573], ["O", 0.4061, 0.3377, 0.6871], ["O", 0.8915, 0.1273, 0.735], ["O", 0.5156, 0.8852, 0.6777], ["O", 0.2976, 0.5793, 0.7066], ["O", 0.6531, 0.2763, 0.7186], ["Ga", 0.6703, 0.5691, 0.6579], ["Ga", 0.6695, 0.2984, 0.758], ["O", 0.8282, 0.0212, 0.7962], ["Ga", 0.6406, 0.977, 0.9441], ["O", 0.5868, 0.1717, 0.9135], ["Ga", 0.4662, 0.658, 0.9444], ["O", 0.8805, 0.8324, 0.761], ["O", 0.5103, 0.3685, 0.7474], ["O", 0.8356, 0.1652, 0.6313], ["Ga", 0.0182, 0.8767, 0.7333], ["O", 0.1662, 0.438, 0.8665], ["O", 0.1052, 0.7778, 0.7395], ["Ga", 0.6662, 0.4991, 0.8817], ["Ga", 0.998, 0.6729, 0.8924], ["Ga", 0.2491, 0.0753, 0.8117], ["Ga", 0.0635, 0.1861, 0.7193], ["Ga", 0.5476, 0.3568, 0.7084], ["O", 0.6979, 0.8604, 0.6312], ["Ho", 0.3129, 0.4501, 0.6706], ["O", 0.9212, 0.1799, 0.8427], ["Ho", 0.5281, 0.4588, 0.7932], ["O", 0.0587, 0.7662, 0.8594], ["O", 0.0486, 0.9525, 0.8076], ["O", 0.667, 0.3098, 0.6339], ["O", 0.1655, 0.1834, 0.8355], ["O", 0.4827, 0.1133, 0.6828], ["O", 0.1897, 0.8153, 0.6343], ["Ga", 0.2375, 0.8319, 0.8461], ["Ga", 0.9824, 0.1238, 0.9428], ["Ga", 0.7254, 0.7641, 0.844], ["Ga", 0.2138, 0.6928, 0.7161], ["Ga", 0.6618, 0.9984, 0.8128], ["O", 0.6131, 0.1066, 0.7591], ["O", 0.6142, 0.3641, 0.852], ["O", 0.3678, 0.5625, 0.9126], ["Ho", 0.7754, 0.0335, 0.8791], ["O", 0.9619, 0.6296, 0.793], ["O", 0.9098, 0.4325, 0.8384], ["Ga", 0.7486, 0.8238, 0.7025], ["Ga", 0.2667, 0.6054, 0.8883], ["O", 0.4676, 0.5059, 0.9609], ["Ga", 0.272, 0.5033, 0.7438], ["O", 0.6187, 0.8124, 0.9617], ["O", 0.3179, 0.6725, 0.9623], ["O", 0.219, 0.3212, 0.7408], ["O", 0.2169, 0.723, 0.8152], ["Ga", 0.9827, 0.8175, 0.9489], ["Ga", 0.1728, 0.1472, 0.6551], ["Ga", 0.8369, 0.9791, 0.7591], ["O", 0.8285, 0.281, 0.6847], ["O", 0.8195, 0.1293, 0.9579], ["O", 0.8889, 0.9316, 0.8536], ["O", 0.1299, 0.627, 0.9089], ["Ho", 0.3377, 0.3365, 0.9282], ["O", 0.2701, 0.1541, 0.8999], ["O", 0.831, 0.5165, 0.898], ["O", 0.0188, 0.5893, 0.6962], ["Ga", 0.0081, 0.605, 0.7568], ["O", 0.5223, 0.8634, 0.79], ["Ga", 0.0572, 0.5524, 0.8149], ["O", 0.7962, 0.9904, 0.6845], ["O", 0.6669, 0.3617, 0.794], ["O", 0.712, 0.4883, 0.6876], ["Ga", 0.5525, 0.7726, 0.6562], ["O", 0.1421, 0.8049, 0.962], ["Ga", 0.3062, 0.2129, 0.7512], ["O", 0.8339, 0.6627, 0.9618], ["O", 0.3295, 0.9858, 0.7942], ["Ga", 0.1524, 0.6515, 0.948], ["Ga", 0.4935, 0.1648, 0.6464], ["Ga", 0.5042, 0.7823, 0.7548], ["O", 0.6901, 0.6669, 0.8757], ["O", 0.1148, 0.2372, 0.6828], ["O", 0.0171, 0.8264, 0.9115], ["O", 0.6671, 0.3154, 0.9633], ["O", 0.373, 0.6893, 0.6378], ["O", 0.6131, 0.6797, 0.6805], ["Ga", 0.3082, 0.0193, 0.6987], ["Ga", 0.8488, 0.0215, 0.648], ["O", 0.2877, 0.0199, 0.8493], ["Ho", 0.4603, 0.1856, 0.8795], ["O", 0.0046, 0.0198, 0.6341], ["O", 0.6492, 0.1291, 0.8343], ["O", 0.1551, 0.5749, 0.7504], ["O", 0.983, 0.485, 0.6345], ["Ga", 0.9735, 0.0647, 0.824], ["O", 0.335, 0.1633, 0.6332], ["O", 0.1606, 0.0023, 0.6784], ["O", 0.3377, 0.7523, 0.8635], ["O", 0.5081, 0.007, 0.9627], ["O", 0.6221, 0.8561, 0.8406], ["O", 0.9613, 0.07, 0.9062], ["O", 0.521, 0.3822, 0.9041], ["O", 0.8501, 0.4526, 0.7448], ["O", 0.8667, 0.2629, 0.8942], ["Ga", 0.9715, 0.3376, 0.8629], ["O", 0.4102, 0.4954, 0.827], ["O", 0.9968, 0.4902, 0.9604], ["O", 0.6167, 0.9164, 0.909], ["O", 0.2523, 0.8298, 0.6882], ["O", 0.3606, 0.1834, 0.9599], ["O", 0.4314, 0.5992, 0.7666], ["O", 0.3551, 0.0832, 0.7353], ["Ga", 0.5076, 0.165, 0.9477], ["Ho", 0.0265, 0.7535, 0.668], ["Ga", 0.7166, 0.317, 0.8281], ["Ga", 0.9159, 0.7722, 0.7964], ["Ga", 0.8433, 0.4359, 0.7047], ["Ho", 0.6619, 0.0781, 0.7072], ["O", 0.3304, 0.2416, 0.79], ["O", 0.5138, 0.5188, 0.6361], ["Ga", 0.2211, 0.3717, 0.8324], ["Ho", 0.3966, 0.6891, 0.8206], ["O", 0.1593, 0.4623, 0.8079], ["O", 0.7351, 0.6803, 0.8106], ["Ho", 0.0849, 0.9938, 0.8798], ["O", 0.2031, 0.3171, 0.6337], ["O", 0.1121, 0.0658, 0.7379], ["O", 0.9011, 0.8026, 0.7021], ["O", 0.8348, 0.6668, 0.6372], ["Ga", 0.843, 0.323, 0.6477], ["Ga", 0.4165, 0.9917, 0.7623], ["O", 0.4827, 0.0033, 0.6309], ["Ga", 0.3567, 0.8493, 0.6542], ["O", 0.674, 0.8642, 0.7354], ["O", 0.9931, 0.9809, 0.9626], ["Ho", 0.8145, 0.359, 0.9284]]}, "structure_after_r2scan": {"lattice_angstrom": [[9.567, 5.524, 0.0], [-9.567, 5.524, 0.0], [0.0, 0.0, 47.133]], "sites_fractional": [["Ga", 0.0032, 0.5009, 0.5967], ["Ga", 0.1712, 0.8331, 0.5954], ["Ga", 0.0054, 0.0025, 0.5953], ["Ga", 0.1729, 0.3319, 0.5965], ["Ga", 0.3398, 0.6688, 0.5962], ["Ga", 0.3332, 0.1657, 0.5948], ["Ga", 0.5029, 0.5013, 0.5975], ["Ga", 0.6721, 0.8365, 0.593], ["Ga", 0.5022, 0.0024, 0.5937], ["Ga", 0.6683, 0.3335, 0.5949], ["Ga", 0.8359, 0.6672, 0.5984], ["Ga", 0.8381, 0.1693, 0.5924], ["N", 0.1713, 0.6653, 0.5824], ["N", 0.3344, 0.0003, 0.5807], ["N", 0.1689, 0.1654, 0.581], ["N", 0.3386, 0.503, 0.5827], ["N", 0.5034, 0.8354, 0.5814], ["N", 0.5018, 0.3349, 0.5826], ["N", 0.6706, 0.667, 0.5826], ["N", 0.8398, 0.0024, 0.5808], ["N", 0.6695, 0.1682, 0.5808], ["N", 0.8348, 0.5018, 0.5826], ["N", 0.0018, 0.8326, 0.5833], ["N", 0.0077, 0.3363, 0.5818], ["Ga", 0.1673, 0.666, 0.5408], ["Ga", 0.3329, 0.0, 0.5399], ["Ga", 0.1668, 0.1667, 0.5401], ["Ga", 0.3342, 0.5005, 0.541], ["Ga", 0.4997, 0.8332, 0.54], ["Ga", 0.5001, 0.3339, 0.5407], ["Ga", 0.6674, 0.6656, 0.5409], ["Ga", 0.8347, 0.0004, 0.5396], ["Ga", 0.6667, 0.167, 0.5397], ["Ga", 0.8338, 0.5009, 0.5409], ["Ga", 0.9998, 0.8328, 0.5411], ["Ga", 0.0023, 0.335, 0.5405], ["N", 0.0, 0.5, 0.5266], ["N", 0.1667, 0.8333, 0.5266], ["N", 0.0, 0.0, 0.5266], ["N", 0.1667, 0.3333, 0.5266], ["N", 0.3333, 0.6667, 0.5266], ["N", 0.3333, 0.1667, 0.5266], ["N", 0.5, 0.5, 0.5266], ["N", 0.6667, 0.8333, 0.5266], ["N", 0.5, 0.0, 0.5266], ["N", 0.6667, 0.3333, 0.5266], ["N", 0.8333, 0.6667, 0.5266], ["N", 0.8333, 0.1667, 0.5266], ["Ga", 0.0, 0.5, 0.4851], ["Ga", 0.1667, 0.8333, 0.4851], ["Ga", 0.0, 0.0, 0.4851], ["Ga", 0.1667, 0.3333, 0.4851], ["Ga", 0.3333, 0.6667, 0.4851], ["Ga", 0.3333, 0.1667, 0.4851], ["Ga", 0.5, 0.5, 0.4851], ["Ga", 0.6667, 0.8333, 0.4851], ["Ga", 0.5, 0.0, 0.4851], ["Ga", 0.6667, 0.3333, 0.4851], ["Ga", 0.8333, 0.6667, 0.4851], ["Ga", 0.8333, 0.1667, 0.4851], ["N", 0.1667, 0.6667, 0.4715], ["N", 0.3333, 1.0, 0.4715], ["N", 0.1667, 0.1667, 0.4715], ["N", 0.3333, 0.5, 0.4715], ["N", 0.5, 0.8333, 0.4715], ["N", 0.5, 0.3333, 0.4715], ["N", 0.6667, 0.6667, 0.4715], ["N", 0.8333, 1.0, 0.4715], ["N", 0.6667, 0.1667, 0.4715], ["N", 0.8333, 0.5, 0.4715], ["N", 0.0, 0.8333, 0.4715], ["N", 1.0, 0.3333, 0.4715], ["Ga", 0.1667, 0.6667, 0.43], ["Ga", 0.3333, 1.0, 0.43], ["Ga", 0.1667, 0.1667, 0.43], ["Ga", 0.3333, 0.5, 0.43], ["Ga", 0.5, 0.8333, 0.43], ["Ga", 0.5, 0.3333, 0.43], ["Ga", 0.6667, 0.6667, 0.43], ["Ga", 0.8333, 1.0, 0.43], ["Ga", 0.6667, 0.1667, 0.43], ["Ga", 0.8333, 0.5, 0.43], ["Ga", 0.0, 0.8333, 0.43], ["Ga", 1.0, 0.3333, 0.43], ["N", 0.0, 0.5, 0.4164], ["N", 0.1667, 0.8333, 0.4164], ["N", 0.0, 0.0, 0.4164], ["N", 0.1667, 0.3333, 0.4164], ["N", 0.3333, 0.6667, 0.4164], ["N", 0.3333, 0.1667, 0.4164], ["N", 0.5, 0.5, 0.4164], ["N", 0.6667, 0.8333, 0.4164], ["N", 0.5, 0.0, 0.4164], ["N", 0.6667, 0.3333, 0.4164], ["N", 0.8333, 0.6667, 0.4164], ["N", 0.8333, 0.1667, 0.4164], ["Ga", 0.0, 0.5, 0.3749], ["Ga", 0.1667, 0.8333, 0.3749], ["Ga", 0.0, 0.0, 0.3749], ["Ga", 0.1667, 0.3333, 0.3749], ["Ga", 0.3333, 0.6667, 0.3749], ["Ga", 0.3333, 0.1667, 0.3749], ["Ga", 0.5, 0.5, 0.3749], ["Ga", 0.6667, 0.8333, 0.3749], ["Ga", 0.5, 0.0, 0.3749], ["Ga", 0.6667, 0.3333, 0.3749], ["Ga", 0.8333, 0.6667, 0.3749], ["Ga", 0.8333, 0.1667, 0.3749], ["N", 0.1667, 0.6667, 0.3613], ["N", 0.3333, 1.0, 0.3613], ["N", 0.1667, 0.1667, 0.3613], ["N", 0.3333, 0.5, 0.3613], ["N", 0.5, 0.8333, 0.3613], ["N", 0.5, 0.3333, 0.3613], ["N", 0.6667, 0.6667, 0.3613], ["N", 0.8333, 1.0, 0.3613], ["N", 0.6667, 0.1667, 0.3613], ["N", 0.8333, 0.5, 0.3613], ["N", 0.0, 0.8333, 0.3613], ["N", 1.0, 0.3333, 0.3613], ["H", 0.3333, 1.0, 0.3397], ["H", 0.1667, 0.1667, 0.3397], ["H", 0.3333, 0.5, 0.3397], ["H", 0.5, 0.8333, 0.3397], ["H", 0.6667, 0.6667, 0.3397], ["H", 0.6667, 0.1667, 0.3397], ["H", 0.8333, 0.5, 0.3397], ["H", 0.0, 0.8333, 0.3397], ["H", 1.0, 0.3333, 0.3397], ["Ga", 0.9924, 0.4956, 0.9991], ["Ga", 0.1631, 0.8323, 0.0012], ["Ga", 0.9979, 0.9987, 0.0018], ["Ga", 0.1623, 0.3294, 0.9971], ["Ga", 0.3266, 0.6657, 0.0019], ["Ga", 0.3343, 0.1704, 0.9982], ["Ga", 0.4956, 0.5004, 0.9989], ["Ga", 0.6598, 0.828, 0.9999], ["Ga", 0.4981, 0.9992, 0.0008], ["Ga", 0.6671, 0.3352, 0.001], ["Ga", 0.8294, 0.6644, 0.9992], ["Ga", 0.8291, 0.163, 0.9992], ["N", 0.1593, 0.6633, 0.014], ["N", 0.3314, 0.0014, 0.0127], ["N", 0.1671, 0.1671, 0.013], ["N", 0.3256, 0.4964, 0.013], ["N", 0.4956, 0.8321, 0.0142], ["N", 0.4991, 0.3361, 0.0133], ["N", 0.6625, 0.6648, 0.0133], ["N", 0.8276, 0.9959, 0.0132], ["N", 0.6661, 0.1656, 0.014], ["N", 0.8321, 0.5006, 0.014], ["N", 0.9972, 0.8324, 0.0143], ["N", 0.9965, 0.3298, 0.0121], ["Ga", 0.1652, 0.6658, 0.0552], ["Ga", 0.3332, 0.0009, 0.0547], ["Ga", 0.1677, 0.1676, 0.0545], ["Ga", 0.332, 0.4986, 0.0546], ["Ga", 0.4998, 0.8335, 0.0554], ["Ga", 0.4998, 0.334, 0.0547], ["Ga", 0.6662, 0.6662, 0.0547], ["Ga", 0.8321, 0.9994, 0.0549], ["Ga", 0.6672, 0.1668, 0.0551], ["Ga", 0.8336, 0.5005, 0.055], ["Ga", 0.9992, 0.8328, 0.0553], ["Ga", 0.0001, 0.333, 0.0542], ["N", 0.0, 0.5, 0.0687], ["N", 0.1667, 0.8333, 0.0687], ["N", 0.0, 0.0, 0.0687], ["N", 0.1667, 0.3333, 0.0687], ["N", 0.3333, 0.6667, 0.0687], ["N", 0.3333, 0.1667, 0.0687], ["N", 0.5, 0.5, 0.0687], ["N", 0.6667, 0.8333, 0.0687], ["N", 0.5, 0.0, 0.0687], ["N", 0.6667, 0.3333, 0.0687], ["N", 0.8333, 0.6667, 0.0687], ["N", 0.8333, 0.1667, 0.0687], ["Ga", 0.0, 0.5, 0.1102], ["Ga", 0.1667, 0.8333, 0.1102], ["Ga", 0.0, 0.0, 0.1102], ["Ga", 0.1667, 0.3333, 0.1102], ["Ga", 0.3333, 0.6667, 0.1102], ["Ga", 0.3333, 0.1667, 0.1102], ["Ga", 0.5, 0.5, 0.1102], ["Ga", 0.6667, 0.8333, 0.1102], ["Ga", 0.5, 0.0, 0.1102], ["Ga", 0.6667, 0.3333, 0.1102], ["Ga", 0.8333, 0.6667, 0.1102], ["Ga", 0.8333, 0.1667, 0.1102], ["N", 0.1667, 0.6667, 0.1238], ["N", 0.3333, 1.0, 0.1238], ["N", 0.1667, 0.1667, 0.1238], ["N", 0.3333, 0.5, 0.1238], ["N", 0.5, 0.8333, 0.1238], ["N", 0.5, 0.3333, 0.1238], ["N", 0.6667, 0.6667, 0.1238], ["N", 0.8333, 1.0, 0.1238], ["N", 0.6667, 0.1667, 0.1238], ["N", 0.8333, 0.5, 0.1238], ["N", 0.0, 0.8333, 0.1238], ["N", 1.0, 0.3333, 0.1238], ["Ga", 0.1667, 0.6667, 0.1653], ["Ga", 0.3333, 1.0, 0.1653], ["Ga", 0.1667, 0.1667, 0.1653], ["Ga", 0.3333, 0.5, 0.1653], ["Ga", 0.5, 0.8333, 0.1653], ["Ga", 0.5, 0.3333, 0.1653], ["Ga", 0.6667, 0.6667, 0.1653], ["Ga", 0.8333, 1.0, 0.1653], ["Ga", 0.6667, 0.1667, 0.1653], ["Ga", 0.8333, 0.5, 0.1653], ["Ga", 0.0, 0.8333, 0.1653], ["Ga", 1.0, 0.3333, 0.1653], ["N", 0.0, 0.5, 0.1789], ["N", 0.1667, 0.8333, 0.1789], ["N", 0.0, 0.0, 0.1789], ["N", 0.1667, 0.3333, 0.1789], ["N", 0.3333, 0.6667, 0.1789], ["N", 0.3333, 0.1667, 0.1789], ["N", 0.5, 0.5, 0.1789], ["N", 0.6667, 0.8333, 0.1789], ["N", 0.5, 0.0, 0.1789], ["N", 0.6667, 0.3333, 0.1789], ["N", 0.8333, 0.6667, 0.1789], ["N", 0.8333, 0.1667, 0.1789], ["Ga", 0.0, 0.5, 0.2204], ["Ga", 0.1667, 0.8333, 0.2204], ["Ga", 0.0, 0.0, 0.2204], ["Ga", 0.1667, 0.3333, 0.2204], ["Ga", 0.3333, 0.6667, 0.2204], ["Ga", 0.3333, 0.1667, 0.2204], ["Ga", 0.5, 0.5, 0.2204], ["Ga", 0.6667, 0.8333, 0.2204], ["Ga", 0.5, 0.0, 0.2204], ["Ga", 0.6667, 0.3333, 0.2204], ["Ga", 0.8333, 0.6667, 0.2204], ["Ga", 0.8333, 0.1667, 0.2204], ["N", 0.1667, 0.6667, 0.234], ["N", 0.3333, 1.0, 0.234], ["N", 0.1667, 0.1667, 0.234], ["N", 0.3333, 0.5, 0.234], ["N", 0.5, 0.8333, 0.234], ["N", 0.5, 0.3333, 0.234], ["N", 0.6667, 0.6667, 0.234], ["N", 0.8333, 1.0, 0.234], ["N", 0.6667, 0.1667, 0.234], ["N", 0.8333, 0.5, 0.234], ["N", 0.0, 0.8333, 0.234], ["N", 1.0, 0.3333, 0.234], ["H", 0.3333, 1.0, 0.2556], ["H", 0.1667, 0.1667, 0.2556], ["H", 0.3333, 0.5, 0.2556], ["H", 0.5, 0.8333, 0.2556], ["H", 0.6667, 0.6667, 0.2556], ["H", 0.6667, 0.1667, 0.2556], ["H", 0.8333, 0.5, 0.2556], ["H", 0.0, 0.8333, 0.2556], ["H", 1.0, 0.3333, 0.2556], ["O", 0.4593, 0.9184, 0.7367], ["O", 0.1473, 0.2956, 0.9577], ["O", 0.3982, 0.3143, 0.6848], ["O", 0.8885, 0.1518, 0.7334], ["O", 0.4999, 0.8685, 0.6818], ["O", 0.341, 0.5951, 0.7031], ["O", 0.6612, 0.29, 0.726], ["Ga", 0.674, 0.572, 0.6594], ["Ga", 0.7357, 0.3334, 0.7626], ["O", 0.8454, 0.0574, 0.7948], ["Ga", 0.6529, 0.9908, 0.9433], ["O", 0.5971, 0.208, 0.9116], ["Ga", 0.4626, 0.6644, 0.9445], ["O", 0.899, 0.867, 0.7583], ["O", 0.489, 0.407, 0.743], ["O", 0.8385, 0.1711, 0.6319], ["Ga", 0.0303, 0.9191, 0.7292], ["O", 0.1813, 0.4859, 0.8608], ["O", 0.1484, 0.8541, 0.7327], ["Ga", 0.6674, 0.5402, 0.8792], ["Ga", 0.0058, 0.7009, 0.8904], ["Ga", 0.2636, 0.1115, 0.8113], ["Ga", 0.0649, 0.2225, 0.719], ["Ga", 0.5332, 0.3402, 0.7106], ["O", 0.6944, 0.8673, 0.6319], ["Ho", 0.3269, 0.4469, 0.67], ["O", 0.9371, 0.2195, 0.8403], ["Ho", 0.5351, 0.4939, 0.7881], ["O", 0.074, 0.803, 0.8587], ["O", 0.0672, 0.9897, 0.8053], ["O", 0.6616, 0.308, 0.6349], ["O", 0.1834, 0.2267, 0.833], ["O", 0.4859, 0.1147, 0.687], ["O", 0.1803, 0.818, 0.6339], ["Ga", 0.2519, 0.8638, 0.8453], ["Ga", 0.9912, 0.1393, 0.9427], ["Ga", 0.7573, 0.8142, 0.8409], ["Ga", 0.3429, 0.7628, 0.7098], ["Ga", 0.6826, 0.0588, 0.809], ["O", 0.6475, 0.1415, 0.7715], ["O", 0.6226, 0.4051, 0.8502], ["O", 0.3636, 0.5776, 0.9122], ["Ho", 0.8029, 0.0793, 0.8772], ["O", 0.0114, 0.6832, 0.7819], ["O", 0.9282, 0.4821, 0.8335], ["Ga", 0.7432, 0.8334, 0.7033], ["Ga", 0.2695, 0.6313, 0.8877], ["O", 0.4697, 0.5154, 0.9607], ["Ga", 0.2946, 0.5381, 0.742], ["O", 0.6183, 0.8207, 0.9606], ["O", 0.3152, 0.6789, 0.9623], ["O", 0.2088, 0.3531, 0.742], ["O", 0.2423, 0.7394, 0.8184], ["Ga", 0.9868, 0.8303, 0.948], ["Ga", 0.1793, 0.1512, 0.6573], ["Ga", 0.8542, 0.0099, 0.7585], ["O", 0.8211, 0.2891, 0.6857], ["O", 0.8281, 0.1348, 0.9589], ["O", 0.9176, 0.9748, 0.853], ["O", 0.1262, 0.6426, 0.9081], ["Ho", 0.3427, 0.3514, 0.9275], ["O", 0.2875, 0.1759, 0.9001], ["O", 0.8311, 0.5541, 0.896], ["O", 0.9891, 0.6134, 0.7017], ["Ga", 0.0536, 0.6555, 0.7417], ["O", 0.5332, 0.8895, 0.7934], ["Ga", 0.0771, 0.5879, 0.8063], ["O", 0.7841, 0.9973, 0.684], ["O", 0.6885, 0.4124, 0.7914], ["O", 0.6937, 0.4745, 0.6887], ["Ga", 0.5499, 0.7742, 0.6569], ["O", 0.1426, 0.8129, 0.9617], ["Ga", 0.3064, 0.2478, 0.7505], ["O", 0.8377, 0.6749, 0.961], ["O", 0.3443, 0.0149, 0.7958], ["Ga", 0.1509, 0.6592, 0.9473], ["Ga", 0.4903, 0.1675, 0.6504], ["Ga", 0.5257, 0.8181, 0.7589], ["O", 0.6775, 0.7009, 0.8706], ["O", 0.1172, 0.2505, 0.6822], ["O", 0.0251, 0.8521, 0.9108], ["O", 0.6764, 0.3266, 0.9626], ["O", 0.3751, 0.6979, 0.6368], ["O", 0.6181, 0.6862, 0.6805], ["Ga", 0.3025, 0.0111, 0.7047], ["Ga", 0.8505, 0.0265, 0.6485], ["O", 0.2991, 0.0531, 0.8491], ["Ho", 0.4756, 0.223, 0.8773], ["O", 0.0067, 0.0223, 0.6356], ["O", 0.6677, 0.1807, 0.8337], ["O", 0.2244, 0.6596, 0.7425], ["O", 0.9803, 0.4858, 0.635], ["Ga", 0.9931, 0.1047, 0.8223], ["O", 0.3318, 0.1546, 0.6342], ["O", 0.1653, 0.0085, 0.6816], ["O", 0.3557, 0.7985, 0.8681], ["O", 0.5169, 0.0202, 0.9613], ["O", 0.6605, 0.9182, 0.8403], ["O", 0.9834, 0.106, 0.9053], ["O", 0.5254, 0.4176, 0.9018], ["O", 0.9041, 0.4599, 0.7456], ["O", 0.885, 0.3103, 0.8908], ["Ga", 0.9845, 0.3828, 0.858], ["O", 0.4196, 0.5391, 0.822], ["O", 0.9946, 0.4985, 0.9594], ["O", 0.6479, 0.9612, 0.9072], ["O", 0.2556, 0.8296, 0.6862], ["O", 0.369, 0.1973, 0.9593], ["O", 0.4574, 0.6318, 0.7632], ["O", 0.3775, 0.1251, 0.7371], ["Ga", 0.5161, 0.179, 0.9463], ["Ho", 0.0293, 0.7718, 0.67], ["Ga", 0.7324, 0.3681, 0.8268], ["Ga", 0.9463, 0.8068, 0.7921], ["Ga", 0.8333, 0.4393, 0.7068], ["Ho", 0.6694, 0.087, 0.7087], ["O", 0.3487, 0.2756, 0.789], ["O", 0.5173, 0.5213, 0.6368], ["Ga", 0.23, 0.4125, 0.8257], ["Ho", 0.4422, 0.746, 0.8295], ["O", 0.1403, 0.4649, 0.7995], ["O", 0.7696, 0.7245, 0.8088], ["Ho", 0.1026, 0.0217, 0.8796], ["O", 0.2134, 0.3199, 0.6333], ["O", 0.1199, 0.1057, 0.7371], ["O", 0.9023, 0.8277, 0.7002], ["O", 0.8379, 0.671, 0.6385], ["Ga", 0.8383, 0.3259, 0.6484], ["Ga", 0.4463, 0.0459, 0.7649], ["O", 0.4852, 0.0072, 0.6329], ["Ga", 0.3466, 0.8483, 0.6515], ["O", 0.6862, 0.8893, 0.7361], ["O", 0.9965, 0.9919, 0.9623], ["Ho", 0.8157, 0.3922, 0.9248]]}, "definitions": "The barrier for holes is the channel's valence edge less the insulator's, and that for electrons is the insulator's conduction edge less the channel's. By our own rule, the glass's valence edge passes over one filled level for every 20 anions, which in oxides usually puts it 0.2 to 0.7 eV under the highest, and with nitrogen can put it further. Its conduction edge passes over up to as many empty levels that are spread over fewer than ten atoms.", "run_times": ["r²SCAN and HSE06 on the channel's crystal in our DFT code (4 atoms): 11 s on 16 vCPUs (Intel Xeon).", "melt, quench and vibrations of the glass with PET-MAD, 6 runs (115 atoms): 1,730 to 2,681 s each on 4 vCPUs (AMD EPYC).", "r²SCAN relaxation of the glass in our DFT code, 6 runs (115 atoms): 119 to 554 s each on 16 vCPUs (AMD EPYC, Intel Xeon).", "levels of the glass in our DFT code, once with HSE06 and twice with dielectric-dependent PBE0, 6 runs (115 atoms): 559 to 758 s each on 16 vCPUs (Intel Xeon).", "melt and quench of the insulator on the channel with PET-MAD, 10 runs (302 atoms): 1,164 to 4,135 s each on 16 vCPUs (AMD EPYC).", "r²SCAN relaxation of the stack in our DFT code, 10 runs (392 atoms): 385 to 865 s each on 16 vCPUs (AMD EPYC, Intel Xeon)."]}